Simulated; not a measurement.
{"material": "Ni₂Si on InAlAs₂(001)", "family": "semiconductors under one contact", "design": {"semiconductor": "InAlAs2", "face": "(001)", "contact": "Ni2Si"}, "name": "Ni₂Si on InAlAs₂(001)", "semiconductor": "InAlAs2", "semiconductor_face": "(001)", "contact": "Ni2Si", "contact_structure": "Co₂Si type", "contact_space_group": "Pnma", "spin": "none, so any magnetic order is left out", "terminating_element": null, "segregated_element": null, "method": "Periodic cells of alternating semiconductor and contact, each with two interfaces and its own orientation of the contact, which takes the strain. The learned potential PET-MAD chose each cell's endings and arrangement. Our DFT code then relaxed all but the semiconductor's middle in r²SCAN (PAW, 480 eV). A barrier joins r²SCAN's Fermi level to the bulk's HSE06 band edges through the electrostatic potential in that middle, with spin–orbit coupling in the valence edge. It and the interface energy are means of the cell's two interfaces. The interface energy is against the bulk semiconductor and the strained contact, whose strain energy is the learned potential's, at the chemical potentials given, which are in the middle of any range that is left free, and against the pure element for any added atoms. That with no reservoir has each cell at the potentials that favour it least, of those that the two crystals allow with the difference between the two mixed elements held as given. A relaxation has settled once its forces are under 0.12 eV/Å and the next step promises under 0.03 eV, or once they are under 0.35 eV/Å and two steps have gained under 0.03 eV.", "check_against_measurements": {"summary": "The calculated electron barriers were compared with 84 published values, for cleanly laid metals and a few silicides on 16 semiconductors, and their difference between two semiconductors under one contact was 0.42 eV off (root mean square), or 0.38 eV without two partly finished cases. Diamond, SiC, GaN and ZnO were then set aside, as their barriers had been 0.6 to 1.2 eV off in separate checks of changing the contact, and on the other eleven it was 0.30 eV off, against 0.58 eV for predicting none, with barriers that were 0.16 eV too low on average, and nearly 0.4 eV on ZnS, ZnTe and CdTe. The difference between two contacts on one III–V crystal was worse than predicting none, and so was that between two nitrides or other such compounds on Si or Ge. On Ge, counting a later comparison, six of the seven contacts that were calculated under 0.35 eV measure 0.49 to 0.60. The ordered alloys, InAs, GaSb, AlSb, AlP, BP, BAs, BeTe, CdSe, the polar faces of CdS, compound contacts on any of these but Si and Ge, hole barriers, interface energies and the effect of changing the face are unchecked.", "properties": {"electron barrier": {"bar": "missed, with an error in a change of 0.42 eV, against a bar of 0.40 and 1.50 for predicting no change, once two partly finished cases are counted", "least_change_taken_as_resolved": "0.45 eV"}}, "failed": {"a barrier's change between two contacts on one III–V crystal": "an error in a change of 0.22 eV, against a bar of 0.40 and 0.17 for predicting no change", "a barrier's change between two nitrides or other such compounds on Si or Ge": "an error in a change of 0.36 eV, against a bar of 0.40 and 0.26 for predicting no change"}}, "notes": ["arsenic's chemical potential is against its layers as r²SCAN relaxed them, which lie much further apart than in grey arsenic", "every interface is clean and at 0 K; the search lets the outer 3 to 4 Å of each crystal mix, which for a reactive metal can take up most or all of the contact, as that may be only 11 Å thick", "the search is short and can miss the lowest arrangement, and the barriers have no image lowering or band bending", "the k-mesh is shifted to leave out the zone's centre, so states at a band's very edge aren't sampled; a negative barrier means that the Fermi level lies in the band, and its size is rough", "VASP supplied the band edges' small steps from the k-mesh to the true extrema, and the spin–orbit shift", "the two mixed elements' chemical potentials differ as the energies of formation of InAs and AlAs do, or as nearly as the contact allows", "InAlAs₂ is an ordered crystal, which stands for the alloy with equal parts"], "caution": "Some of these results are doubtful; see the notes after them.", "electron_barrier_eV": 0.64, "hole_barrier_eV": 0.72, "hse06_band_gap_eV": 1.36, "interface_energy_J_per_m2": 1.49, "interface_energy_with_no_reservoir_J_per_m2": 1.74, "values_are": "means over the cells", "cells_without_a_result": 0, "barrier_standard_error_eV": 0.1, "barrier_standard_error_is": "from the difference between a cell's two interfaces", "chemical_potentials_against_the_elements_eV": {"In": -0.37, "Al": -0.85, "As": -0.37, "Ni": -0.4, "Si": -0.79}, "cells": [{"contact_face": "(010)", "contact_strains_percent": [3.0, -3.0], "area_angstrom2": 103.6, "formula": "Al24As52In30Ni84Si42", "electron_barrier_eV": 0.74, "hole_barrier_eV": 0.62, "interface_energy_J_per_m2": 1.45, "rough_electron_barriers_at_the_semiconductors_upper_and_lower_faces_from_the_field_in_its_middle_eV": [0.81, 0.67], "k_mesh": [4, 2, 1], "largest_force_eV_per_angstrom": 0.057, "relaxation_settled": true, "thickest_mixed_layer_angstrom": 0.0, "contact_atoms": 126, "contact_atoms_over_3.6_angstrom_from_the_semiconductors": 86, "structure_from_the_learned_potential": {"lattice_angstrom": [[8.311, 0.0, 0.0], [0.0, 12.467, 0.0], [-3.717, 3.58, 39.588]], "species": ["Ni", "Ni", "Ni", "Ni", "Ni", "Ni", "Ni", "Ni", "Ni", "Si", "Ni", "Si", "Si", "Ni", "Si", "Si", "Si", "Ni", "Si", "Si", "Ni", "Ni", "Ni", "Ni", "Ni", "Ni", "Ni", "Ni", "Si", "Ni", "Ni", "Ni", "Ni", "Si", "Si", "Si", "As", "As", "In", "In", "In", "In", "In", "In", "As", "As", "As", "As", "As", "As", "Al", "Al", "Al", "Al", "Al", "Al", "As", "As", "As", "As", "As", "As", "In", "In", "In", "In", "In", "In", "As", "As", "As", "As", "As", "As", "Al", "Al", "Al", "Al", "Al", "Al", "As", "As", "As", "As", "As", "As", "In", "In", "In", "In", "In", "In", "As", "As", "As", "As", "As", "As", "Al", "Al", "Al", "Al", "Al", "Al", "As", "As", "As", "As", "As", "As", "In", "In", "In", "In", "In", "In", "As", "As", "As", "As", "As", "As", "Al", "Al", "Al", "Al", "Al", "Al", "As", "As", "As", "As", "As", "As", "In", "In", "In", "In", "In", "In", "As", "As", "Ni", "Ni", "Si", "Ni", "Ni", "Si", "Si", "Ni", "Si", "Ni", "Ni", "Ni", "Si", "Ni", "Si", "Ni", "Ni", "Ni", "Si", "Ni", "Si", "Si", "Ni", "Si", "Ni", "Si", "Si", "Ni", "Ni", "Ni", "Ni", "Ni", "Ni", "Ni", "Ni", "Ni", "Si", "Si", "Si", "Si", "Si", "Si", "Ni", "Ni", "Ni", "Ni", "Ni", "Ni", "Ni", "Ni", "Ni", "Ni", "Ni", "Ni", "Si", "Si", "Si", "Ni", "Ni", "Ni", "Si", "Si", "Si", "Ni", "Ni", "Ni", "Ni", "Ni", "Ni", "Ni", "Ni", "Ni", "Si", "Si", "Si", "Si", "Si", "Si", "Ni", "Ni", "Ni", "Ni", "Ni", "Ni", "Ni", "Ni", "Ni", "Ni", "Ni", "Ni"], "cartesian_positions_angstrom": [[6.11, 2.667, -14.665], [3.368, 6.856, -14.614], [5.707, -0.132, -14.607], [2.858, 4.037, -14.532], [2.397, 9.161, -14.565], [4.979, 8.815, -14.53], [0.054, 8.34, -14.531], [2.204, 0.449, -14.492], [5.141, 5.064, -14.523], [3.681, 11.175, -14.5], [7.636, 4.813, -14.443], [6.485, 7.059, -14.486], [1.107, 6.251, -14.47], [0.622, 10.958, -14.444], [6.736, 10.247, -14.434], [3.899, 1.987, -14.449], [0.776, 3.069, -14.376], [8.053, 1.005, -14.255], [6.189, 1.235, -12.859], [3.457, 5.41, -12.834], [5.013, 10.636, -12.752], [3.941, 0.42, -12.77], [2.084, 2.222, -12.718], [1.196, 4.744, -12.712], [5.099, 6.901, -12.697], [7.834, 6.669, -12.652], [7.327, 11.571, -12.601], [1.948, 7.444, -12.638], [3.763, 8.768, -12.61], [7.51, 3.023, -12.585], [4.701, 3.251, -12.604], [6.682, 8.846, -12.53], [2.38, 10.681, -12.6], [0.558, 9.36, -12.579], [1.084, 0.129, -12.513], [6.358, 4.914, -12.525], [2.795, 3.833, -11.173], [5.494, 12.267, -11.105], [6.179, 6.856, -10.336], [6.251, 2.46, -10.269], [1.889, 6.512, -10.291], [6.44, 9.874, -10.18], [2.041, 1.406, -10.133], [2.218, 10.646, -10.11], [4.087, 6.3, -8.724], [8.182, 6.274, -8.636], [8.293, 2.088, -8.61], [4.186, 2.053, -8.605], [0.109, 10.384, -8.548], [4.296, 10.318, -8.544], [-0.002, 0.018, -7.234], [8.279, 4.179, -7.271], [8.326, 8.301, -7.211], [4.258, -0.022, -7.246], [4.099, 4.197, -7.334], [4.133, 8.262, -7.225], [6.28, -0.006, -5.864], [6.18, 4.16, -5.944], [6.229, 8.307, -5.898], [2.126, 0.006, -5.938], [2.05, 4.175, -5.93], [2.076, 8.299, -5.875], [6.233, 10.389, -4.298], [6.233, 2.078, -4.298], [6.233, 6.233, -4.298], [2.078, 10.389, -4.298], [2.078, 2.078, -4.298], [2.078, 6.233, -4.298], [0.0, 10.389, -2.695], [0.0, 2.078, -2.695], [0.0, 6.233, -2.695], [4.156, 10.389, -2.695], [4.156, 2.078, -2.695], [4.156, 6.233, -2.695], [0.0, 0.0, -1.348], [8.311, 4.156, -1.348], [8.311, 8.311, -1.348], [4.156, 0.0, -1.348], [4.156, 4.156, -1.348], [4.156, 8.311, -1.348], [6.233, 0.0, 0.0], [6.233, 4.156, 0.0], [6.233, 8.311, 0.0], [2.078, 0.0, 0.0], [2.078, 4.156, 0.0], [2.078, 8.311, 0.0], [6.233, 10.389, 1.603], [6.233, 2.078, 1.603], [6.233, 6.233, 1.603], [2.078, 10.389, 1.603], [2.078, 2.078, 1.603], [2.078, 6.233, 1.603], [0.0, 10.389, 3.206], [0.0, 2.078, 3.206], [0.0, 6.233, 3.206], [4.156, 10.389, 3.206], [4.156, 2.078, 3.206], [4.156, 6.233, 3.206], [0.0, 0.0, 4.554], [8.311, 4.156, 4.554], [8.311, 8.311, 4.554], [4.156, 0.0, 4.554], [4.156, 4.156, 4.554], [4.156, 8.311, 4.554], [6.246, -0.013, 5.9], [6.246, 4.152, 5.903], [6.244, 8.302, 5.904], [2.065, -0.012, 5.902], [2.064, 4.153, 5.902], [2.068, 8.311, 5.902], [6.265, 2.067, 7.502], [2.017, 2.07, 7.502], [2.057, 6.234, 7.506], [6.258, 10.379, 7.512], [2.052, 10.382, 7.518], [6.267, 6.227, 7.516], [4.141, 2.068, 9.023], [4.159, 6.22, 9.064], [4.16, 10.389, 9.071], [8.309, 10.37, 9.181], [0.014, 6.23, 9.176], [8.296, 2.059, 9.188], [4.147, 4.122, 10.368], [4.122, 0.022, 10.378], [4.182, 8.3, 10.389], [0.006, 4.155, 10.546], [0.036, 8.297, 10.563], [8.263, 12.436, 10.561], [6.153, 4.176, 11.786], [2.117, 12.436, 11.818], [2.156, 4.087, 11.807], [6.189, 8.299, 11.829], [2.19, 8.324, 11.818], [6.102, 12.444, 11.82], [5.902, 2.099, 13.37], [2.597, 6.234, 13.383], [2.47, 2.007, 13.444], [5.793, 6.256, 13.459], [5.626, 10.323, 13.442], [2.651, 10.379, 13.451], [0.085, 5.586, 14.182], [8.253, 10.913, 14.199], [4.144, 2.284, 15.398], [4.138, 5.926, 15.515], [0.037, 0.303, 15.64], [4.04, 10.057, 15.722], [1.462, 9.893, 15.705], [5.544, 4.028, 15.821], [2.958, 8.016, 15.827], [0.866, 7.043, 15.838], [2.662, 4.187, 15.826], [6.798, 2.08, 15.795], [6.453, 10.835, 15.844], [6.835, 5.915, 15.905], [5.276, 0.348, 15.862], [1.573, 1.983, 15.873], [7.781, 8.835, 15.905], [5.602, 8.103, 15.906], [0.337, 4.119, 15.894], [3.017, 12.357, 15.939], [5.345, 6.457, 17.585], [2.508, 6.18, 17.596], [2.662, 10.619, 17.55], [8.292, 2.247, 17.566], [1.198, 12.492, 17.616], [3.011, 1.505, 17.588], [7.005, 0.238, 17.576], [0.232, 5.588, 17.65], [5.823, 9.606, 17.657], [4.228, 4.405, 17.694], [6.827, 4.02, 17.69], [1.451, 8.527, 17.756], [3.969, 8.306, 17.797], [4.735, 11.633, 17.699], [5.205, 2.048, 17.719], [8.073, 10.362, 17.707], [7.384, 7.611, 17.773], [1.823, 3.569, 17.834], [5.319, 0.551, 19.477], [8.079, 8.908, 19.54], [2.488, 4.814, 19.576], [8.245, 12.173, 19.482], [2.675, 8.011, 19.601], [5.509, 3.794, 19.532], [1.214, 1.721, 19.55], [3.993, 10.043, 19.562], [6.707, 5.84, 19.492], [6.341, 10.913, 19.515], [0.768, 6.758, 19.539], [3.523, 2.664, 19.51], [0.21, 4.122, 19.631], [3.046, 12.431, 19.418], [5.795, 8.259, 19.589], [7.036, 2.054, 19.476], [1.484, 10.423, 19.507], [4.207, 6.289, 19.552], [-0.059, 2.375, 21.384], [2.754, 10.641, 21.373], [5.54, 6.448, 21.401], [1.934, 3.477, 21.386], [4.681, 11.864, 21.348], [7.43, 7.707, 21.402], [2.968, 1.368, 21.323], [5.699, 9.733, 21.396], [0.115, 5.596, 21.411], [7.018, 0.34, 21.363], [1.446, 8.641, 21.419], [4.218, 4.462, 21.366], [7.954, 10.392, 21.365], [2.396, 6.234, 21.429], [5.202, 2.068, 21.318], [1.239, 12.37, 21.337], [4.007, 8.216, 21.416], [6.712, 4.117, 21.447], [5.279, 0.655, 23.204], [8.038, 8.94, 23.231], [2.6, 4.698, 23.206], [8.254, 12.182, 23.198], [2.706, 7.996, 23.249], [5.394, 3.922, 23.31], [1.215, 1.703, 23.205], [3.983, 10.043, 23.225], [6.732, 5.887, 23.324], [6.288, 10.997, 23.21], [0.717, 6.833, 23.228], [3.585, 2.551, 23.22], [0.296, 4.134, 23.23], [3.032, 12.427, 23.198], [5.777, 8.294, 23.29], [6.958, 2.171, 23.238], [1.457, 10.449, 23.225], [4.254, 6.242, 23.261]]}, "structure_relaxed_in_r2scan": {"lattice_angstrom": [[8.311, 0.0, 0.0], [0.0, 12.467, 0.0], [-3.728, 3.584, 39.587]], "species": ["Ni", "Ni", "Ni", "Ni", "Ni", "Ni", "Ni", "Ni", "Ni", "Si", "Ni", "Si", "Si", "Ni", "Si", "Si", "Si", "Ni", "Si", "Si", "Ni", "Ni", "Ni", "Ni", "Ni", "Ni", "Ni", "Ni", "Si", "Ni", "Ni", "Ni", "Ni", "Si", "Si", "Si", "As", "As", "In", "In", "In", "In", "In", "In", "As", "As", "As", "As", "As", "As", "Al", "Al", "Al", "Al", "Al", "Al", "As", "As", "As", "As", "As", "As", "In", "In", "In", "In", "In", "In", "As", "As", "As", "As", "As", "As", "Al", "Al", "Al", "Al", "Al", "Al", "As", "As", "As", "As", "As", "As", "In", "In", "In", "In", "In", "In", "As", "As", "As", "As", "As", "As", "Al", "Al", "Al", "Al", "Al", "Al", "As", "As", "As", "As", "As", "As", "In", "In", "In", "In", "In", "In", "As", "As", "As", "As", "As", "As", "Al", "Al", "Al", "Al", "Al", "Al", "As", "As", "As", "As", "As", "As", "In", "In", "In", "In", "In", "In", "As", "As", "Ni", "Ni", "Si", "Ni", "Ni", "Si", "Si", "Ni", "Si", "Ni", "Ni", "Ni", "Si", "Ni", "Si", "Ni", "Ni", "Ni", "Si", "Ni", "Si", "Si", "Ni", "Si", "Ni", "Si", "Si", "Ni", "Ni", "Ni", "Ni", "Ni", "Ni", "Ni", "Ni", "Ni", "Si", "Si", "Si", "Si", "Si", "Si", "Ni", "Ni", "Ni", "Ni", "Ni", "Ni", "Ni", "Ni", "Ni", "Ni", "Ni", "Ni", "Si", "Si", "Si", "Ni", "Ni", "Ni", "Si", "Si", "Si", "Ni", "Ni", "Ni", "Ni", "Ni", "Ni", "Ni", "Ni", "Ni", "Si", "Si", "Si", "Si", "Si", "Si", "Ni", "Ni", "Ni", "Ni", "Ni", "Ni", "Ni", "Ni", "Ni", "Ni", "Ni", "Ni"], "cartesian_positions_angstrom": [[6.097, 2.62, -14.659], [3.337, 6.793, -14.619], [5.732, -0.117, -14.581], [2.862, 4.083, -14.525], [2.443, 9.178, -14.6], [4.989, 8.783, -14.541], [0.086, 8.335, -14.54], [2.206, 0.434, -14.48], [5.175, 5.069, -14.538], [3.697, 11.213, -14.5], [7.638, 4.769, -14.472], [6.505, 7.074, -14.487], [1.075, 6.241, -14.484], [0.598, 10.93, -14.444], [6.704, 10.252, -14.435], [3.859, 2.023, -14.445], [0.801, 3.076, -14.385], [8.088, 1.012, -14.248], [6.241, 1.23, -12.824], [3.519, 5.398, -12.81], [4.996, 10.626, -12.749], [3.97, 0.453, -12.78], [2.061, 2.221, -12.721], [1.236, 4.759, -12.697], [5.119, 6.911, -12.697], [7.837, 6.64, -12.68], [7.322, 11.567, -12.586], [1.927, 7.443, -12.653], [3.765, 8.743, -12.624], [7.549, 3.03, -12.588], [4.711, 3.218, -12.598], [6.707, 8.849, -12.532], [2.389, 10.696, -12.632], [0.586, 9.35, -12.594], [1.104, 0.098, -12.47], [6.367, 4.89, -12.533], [2.816, 3.807, -11.174], [5.463, 12.305, -11.081], [6.198, 6.833, -10.356], [6.259, 2.515, -10.27], [1.862, 6.492, -10.322], [6.425, 9.902, -10.216], [1.994, 1.406, -10.133], [2.193, 10.599, -10.149], [4.084, 6.29, -8.75], [8.177, 6.283, -8.632], [8.272, 2.106, -8.584], [4.176, 2.058, -8.615], [0.088, 10.397, -8.551], [4.284, 10.325, -8.564], [-0.011, 0.026, -7.229], [8.272, 4.192, -7.257], [8.324, 8.312, -7.215], [4.247, -0.022, -7.253], [4.088, 4.202, -7.335], [4.126, 8.257, -7.242], [6.266, -0.006, -5.861], [6.171, 4.161, -5.935], [6.223, 8.309, -5.901], [2.118, 0.007, -5.932], [2.047, 4.176, -5.921], [2.076, 8.302, -5.874], [6.233, 10.389, -4.298], [6.233, 2.078, -4.298], [6.233, 6.233, -4.298], [2.078, 10.389, -4.298], [2.078, 2.078, -4.298], [2.078, 6.233, -4.298], [0.0, 10.389, -2.695], [0.0, 2.078, -2.695], [0.0, 6.233, -2.695], [4.156, 10.389, -2.695], [4.156, 2.078, -2.695], [4.156, 6.233, -2.695], [0.0, 0.0, -1.348], [8.311, 4.156, -1.348], [8.311, 8.311, -1.348], [4.156, 0.0, -1.348], [4.156, 4.156, -1.348], [4.156, 8.311, -1.348], [6.233, 0.0, 0.0], [6.233, 4.156, 0.0], [6.233, 8.311, 0.0], [2.078, 0.0, 0.0], [2.078, 4.156, 0.0], [2.078, 8.311, 0.0], [6.233, 10.389, 1.603], [6.233, 2.078, 1.603], [6.233, 6.233, 1.603], [2.078, 10.389, 1.603], [2.078, 2.078, 1.603], [2.078, 6.233, 1.603], [0.0, 10.389, 3.206], [0.0, 2.078, 3.206], [0.0, 6.233, 3.206], [4.156, 10.389, 3.206], [4.156, 2.078, 3.206], [4.156, 6.233, 3.206], [0.0, 0.0, 4.554], [8.311, 4.156, 4.554], [8.311, 8.311, 4.554], [4.156, 0.0, 4.554], [4.156, 4.156, 4.554], [4.156, 8.311, 4.554], [6.244, -0.008, 5.904], [6.244, 4.154, 5.906], [6.241, 8.304, 5.906], [2.065, -0.011, 5.905], [2.065, 4.155, 5.905], [2.069, 8.313, 5.906], [6.26, 2.071, 7.503], [2.016, 2.07, 7.5], [2.057, 6.235, 7.509], [6.252, 10.381, 7.51], [2.052, 10.383, 7.521], [6.26, 6.229, 7.518], [4.134, 2.066, 9.016], [4.154, 6.219, 9.063], [4.157, 10.392, 9.07], [8.301, 10.365, 9.169], [0.008, 6.235, 9.164], [8.294, 2.065, 9.181], [4.133, 4.116, 10.37], [4.121, 0.025, 10.382], [4.166, 8.301, 10.392], [-0.002, 4.164, 10.538], [0.023, 8.296, 10.56], [8.257, 12.434, 10.542], [6.143, 4.187, 11.781], [2.102, 12.437, 11.808], [2.142, 4.106, 11.817], [6.175, 8.296, 11.831], [2.174, 8.328, 11.824], [6.107, 12.435, 11.828], [5.929, 2.105, 13.369], [2.606, 6.247, 13.408], [2.444, 2.008, 13.442], [5.793, 6.255, 13.479], [5.622, 10.307, 13.462], [2.64, 10.392, 13.457], [0.076, 5.652, 14.2], [8.248, 10.942, 14.192], [4.142, 2.256, 15.372], [4.132, 5.958, 15.548], [0.028, 0.295, 15.66], [4.02, 10.031, 15.717], [1.464, 9.892, 15.71], [5.498, 4.003, 15.836], [2.928, 7.994, 15.839], [0.836, 7.091, 15.88], [2.714, 4.169, 15.851], [6.808, 2.101, 15.804], [6.443, 10.843, 15.845], [6.803, 5.877, 15.93], [5.276, 0.348, 15.868], [1.545, 1.988, 15.862], [7.781, 8.859, 15.886], [5.621, 8.124, 15.898], [0.395, 4.167, 15.907], [3.009, 12.368, 15.929], [5.389, 6.476, 17.611], [2.452, 6.136, 17.614], [2.655, 10.661, 17.544], [8.296, 2.26, 17.562], [1.195, 12.489, 17.639], [2.974, 1.508, 17.576], [7.01, 0.265, 17.584], [0.171, 5.597, 17.659], [5.748, 9.634, 17.643], [4.259, 4.438, 17.729], [6.814, 3.994, 17.688], [1.491, 8.573, 17.79], [3.982, 8.238, 17.782], [4.72, 11.672, 17.709], [5.166, 2.012, 17.722], [8.025, 10.336, 17.704], [7.408, 7.649, 17.767], [1.842, 3.544, 17.847], [5.39, 0.542, 19.483], [8.126, 8.906, 19.535], [2.552, 4.783, 19.571], [8.221, 12.145, 19.48], [2.698, 7.921, 19.583], [5.497, 3.772, 19.546], [1.18, 1.701, 19.571], [3.935, 9.988, 19.537], [6.69, 5.818, 19.5], [6.318, 10.886, 19.511], [0.755, 6.749, 19.539], [3.511, 2.65, 19.519], [0.254, 4.17, 19.635], [3.092, 12.486, 19.45], [5.839, 8.298, 19.585], [7.037, 2.103, 19.482], [1.469, 10.478, 19.501], [4.236, 6.278, 19.567], [-0.053, 2.437, 21.385], [2.771, 10.705, 21.357], [5.56, 6.502, 21.404], [1.946, 3.505, 21.395], [4.713, 11.883, 21.34], [7.472, 7.721, 21.385], [2.899, 1.406, 21.34], [5.624, 9.756, 21.385], [0.066, 5.614, 21.414], [7.064, 0.388, 21.369], [1.505, 8.69, 21.382], [4.258, 4.495, 21.396], [7.905, 10.357, 21.37], [2.359, 6.186, 21.421], [5.155, 2.04, 21.319], [1.229, 12.349, 21.338], [4.007, 8.181, 21.408], [6.71, 4.1, 21.456], [5.328, 0.644, 23.208], [8.107, 8.914, 23.215], [2.669, 4.679, 23.226], [8.25, 12.097, 23.196], [2.694, 7.957, 23.234], [5.389, 3.882, 23.327], [1.161, 1.664, 23.202], [3.953, 10.016, 23.211], [6.711, 5.863, 23.324], [6.26, 10.987, 23.198], [0.713, 6.819, 23.228], [3.562, 2.534, 23.229], [0.347, 4.181, 23.245], [3.081, 12.46, 23.186], [5.832, 8.333, 23.261], [6.959, 2.203, 23.236], [1.478, 10.456, 23.218], [4.259, 6.285, 23.255]]}}, {"contact_face": "(100)", "contact_strains_percent": [6.5, -6.1], "area_angstrom2": 103.6, "formula": "Al21As47In25Ni88Si40", "electron_barrier_eV": 0.66, "hole_barrier_eV": 0.7, "interface_energy_J_per_m2": 1.4, "depth_of_the_deepest_atom_whose_bonding_differs_from_the_bulks_angstrom": 4.2, "k_mesh": [4, 2, 1], "largest_force_eV_per_angstrom": 0.053, "relaxation_settled": true, "thickest_mixed_layer_angstrom": 0.0, "contact_atoms": 128, "contact_atoms_over_3.6_angstrom_from_the_semiconductors": 81, "structure_from_the_learned_potential": {"lattice_angstrom": [[8.311, 0.0, 0.0], [0.0, 12.467, 0.0], [-1.175, 2.972, 35.804]], "species": ["Ni", "Ni", "Ni", "Ni", "Ni", "Ni", "Ni", "Ni", "Ni", "Ni", "Ni", "Si", "Ni", "Si", "Si", "Si", "Ni", "Si", "Si", "Si", "Ni", "Si", "Ni", "Ni", "Ni", "Ni", "Ni", "Ni", "Ni", "Ni", "Ni", "Ni", "As", "As", "As", "As", "As", "As", "In", "In", "In", "In", "In", "In", "As", "As", "As", "As", "As", "As", "Al", "Al", "Al", "Al", "Al", "Al", "As", "As", "As", "As", "As", "As", "In", "In", "In", "In", "In", "In", "As", "As", "As", "As", "As", "As", "Al", "Al", "Al", "Al", "Al", "Al", "As", "As", "As", "As", "As", "As", "In", "In", "In", "In", "In", "In", "As", "As", "As", "As", "As", "As", "Al", "Al", "Al", "Al", "Al", "Al", "As", "As", "As", "As", "As", "As", "In", "In", "In", "In", "In", "In", "As", "As", "As", "As", "In", "As", "Al", "Al", "Al", "Ni", "Ni", "Ni", "Ni", "Ni", "Ni", "Ni", "Ni", "Ni", "Ni", "Ni", "Ni", "Si", "Si", "Si", "Si", "Si", "Si", "Si", "Ni", "Ni", "Si", "Ni", "Ni", "Ni", "Ni", "Ni", "Ni", "Ni", "Ni", "Ni", "Ni", "Ni", "Ni", "Ni", "Ni", "Si", "Si", "Si", "Si", "Si", "Si", "Si", "Si", "Ni", "Ni", "Ni", "Ni", "Ni", "Ni", "Ni", "Ni", "Ni", "Ni", "Ni", "Ni", "Ni", "Ni", "Ni", "Ni", "Si", "Si", "Si", "Si", "Si", "Si", "Si", "Si", "Ni", "Ni", "Ni", "Ni", "Ni", "Ni", "Ni", "Ni", "Ni", "Ni", "Ni", "Ni", "Ni", "Ni", "Ni", "Ni", "Si", "Si", "Si", "Si", "Si", "Si", "Si", "Si", "Ni", "Ni", "Ni", "Ni"], "cartesian_positions_angstrom": [[7.048, 8.178, -15.56], [4.961, 11.37, -15.524], [3.016, 1.919, -15.44], [0.831, 5.222, -15.413], [6.259, 1.798, -15.086], [4.279, 4.876, -15.036], [0.161, 11.138, -15.035], [2.128, 7.798, -14.845], [0.266, 2.747, -14.514], [4.436, 9.004, -14.464], [6.65, 5.938, -14.54], [2.288, 3.819, -14.28], [2.402, 12.152, -14.336], [6.454, 10.012, -14.202], [4.467, 0.728, -13.948], [6.527, 3.801, -13.934], [0.13, 9.035, -13.777], [4.37, 6.858, -13.869], [2.336, 9.929, -13.817], [0.345, 0.665, -13.734], [6.526, 12.19, -13.776], [0.313, 6.813, -13.693], [4.454, 2.899, -13.588], [2.454, 5.867, -13.142], [4.392, 11.047, -13.082], [2.213, 1.86, -12.971], [0.268, 4.652, -13.051], [6.241, 7.825, -12.974], [6.848, 1.912, -12.651], [5.126, 5.115, -12.617], [0.812, 11.111, -12.509], [1.914, 8.345, -12.164], [4.271, 8.963, -12.0], [3.174, 4.022, -11.877], [2.783, 12.262, -11.856], [-0.407, 8.756, -11.571], [7.202, 12.216, -11.606], [7.014, 4.066, -11.501], [1.981, 6.465, -10.438], [6.07, 6.493, -10.504], [2.096, 2.019, -10.299], [6.115, 10.366, -10.041], [6.348, 1.881, -10.065], [1.849, 10.153, -10.171], [8.214, 6.258, -8.768], [4.073, 6.293, -8.737], [4.171, 2.061, -8.642], [0.135, 2.068, -8.534], [3.983, 10.379, -8.55], [8.246, 10.392, -8.403], [0.061, 0.013, -7.158], [8.337, 4.235, -7.307], [8.267, 8.239, -7.244], [4.164, 0.011, -7.244], [4.189, 4.215, -7.339], [4.104, 8.27, -7.249], [6.244, 0.008, -5.901], [6.252, 4.164, -5.948], [6.188, 8.294, -5.905], [2.131, 0.005, -5.859], [2.111, 4.175, -5.949], [2.037, 8.291, -5.898], [6.233, 10.389, -4.298], [6.233, 2.078, -4.298], [6.233, 6.233, -4.298], [2.078, 10.389, -4.298], [2.078, 2.078, -4.298], [2.078, 6.233, -4.298], [0.0, 10.389, -2.695], [0.0, 2.078, -2.695], [0.0, 6.233, -2.695], [4.156, 10.389, -2.695], [4.156, 2.078, -2.695], [4.156, 6.233, -2.695], [0.0, 0.0, -1.348], [8.311, 4.156, -1.348], [8.311, 8.311, -1.348], [4.156, 0.0, -1.348], [4.156, 4.156, -1.348], [4.156, 8.311, -1.348], [6.233, 0.0, 0.0], [6.233, 4.156, 0.0], [6.233, 8.311, 0.0], [2.078, 0.0, 0.0], [2.078, 4.156, 0.0], [2.078, 8.311, 0.0], [6.233, 10.389, 1.603], [6.233, 2.078, 1.603], [6.233, 6.233, 1.603], [2.078, 10.389, 1.603], [2.078, 2.078, 1.603], [2.078, 6.233, 1.603], [0.0, 10.389, 3.206], [0.0, 2.078, 3.206], [0.0, 6.233, 3.206], [4.156, 10.389, 3.206], [4.156, 2.078, 3.206], [4.156, 6.233, 3.206], [0.0, 0.0, 4.554], [8.311, 4.156, 4.554], [8.311, 8.311, 4.554], [4.156, 0.0, 4.554], [4.156, 4.156, 4.554], [4.156, 8.311, 4.554], [6.218, -0.002, 5.962], [6.228, 4.426, 5.824], [6.219, 8.51, 5.931], [2.075, -0.052, 5.875], [2.088, 3.978, 5.965], [2.095, 8.061, 5.896], [6.309, 2.283, 7.245], [5.734, 6.496, 7.541], [2.364, 10.177, 7.339], [2.442, 1.932, 7.706], [2.013, 5.994, 7.623], [6.188, 10.483, 7.805], [0.333, 9.83, 8.986], [7.969, 6.211, 9.054], [4.637, 3.397, 9.094], [0.051, 1.798, 8.971], [3.613, 11.988, 9.127], [4.41, 8.565, 9.296], [3.845, 5.877, 9.709], [7.302, 3.912, 9.847], [7.603, 12.021, 9.892], [1.555, 5.33, 10.318], [8.236, 8.071, 10.487], [5.556, 10.998, 10.438], [3.589, 1.805, 10.436], [2.925, 7.85, 10.928], [5.267, 4.513, 11.064], [1.052, 10.799, 11.007], [7.201, 1.656, 11.138], [1.01, 2.818, 11.059], [5.259, 8.817, 11.445], [7.482, 5.719, 11.472], [3.224, 12.059, 11.64], [3.042, 3.691, 11.575], [5.319, 0.471, 11.59], [7.313, 9.803, 11.711], [1.139, 6.782, 11.949], [5.358, 6.663, 11.875], [1.121, 0.549, 11.686], [3.199, 9.874, 11.973], [3.285, 5.789, 12.284], [7.432, 11.954, 12.349], [7.331, 3.581, 12.385], [1.195, 8.912, 12.527], [5.168, 2.556, 12.408], [7.172, 7.792, 12.881], [1.099, 4.598, 12.89], [2.749, 1.702, 12.834], [5.154, 10.913, 12.887], [3.848, 8.036, 13.373], [8.288, 1.719, 13.375], [5.869, 5.001, 13.421], [1.652, 11.267, 13.41], [3.645, 3.858, 13.913], [5.86, 0.691, 13.95], [1.667, 6.937, 14.11], [7.822, 10.053, 14.006], [1.65, 2.888, 14.391], [3.677, 12.31, 14.031], [7.876, 5.978, 14.134], [5.739, 9.101, 14.178], [7.918, 12.218, 14.617], [1.641, 9.133, 14.699], [5.799, 2.871, 14.576], [3.745, 5.986, 14.588], [1.649, 0.735, 14.96], [3.667, 10.135, 14.766], [7.84, 3.835, 14.788], [5.77, 6.98, 14.872], [3.903, 1.793, 15.282], [5.929, 11.134, 15.352], [1.745, 4.914, 15.416], [8.005, 8.001, 15.362], [7.358, 1.631, 15.85], [1.107, 10.981, 15.9], [5.272, 4.726, 15.848], [3.218, 7.872, 15.85], [1.233, 2.703, 16.596], [3.35, 12.059, 16.397], [7.493, 5.784, 16.456], [5.397, 8.929, 16.488], [3.328, 3.65, 16.543], [5.411, 0.555, 16.57], [1.236, 6.789, 16.643], [7.467, 9.896, 16.571], [1.242, 0.533, 17.175], [3.308, 9.921, 17.054], [7.481, 3.65, 17.125], [5.408, 6.777, 17.129], [7.469, 12.049, 17.244], [1.253, 8.929, 17.235], [5.399, 2.689, 17.227], [3.32, 5.816, 17.185], [3.201, 1.605, 17.83], [5.23, 10.998, 17.81], [1.134, 4.755, 17.901], [7.391, 7.842, 17.841], [8.021, 1.769, 18.36], [1.792, 11.137, 18.356], [5.945, 4.884, 18.323], [3.819, 8.034, 18.309], [3.67, 3.863, 18.8], [5.773, 0.755, 18.87], [1.588, 6.978, 18.944], [7.851, 10.106, 18.825], [1.662, 2.851, 19.164], [3.746, 12.235, 19.099], [7.877, 5.982, 19.092], [5.803, 9.12, 19.018], [7.848, 12.196, 19.593], [1.607, 9.124, 19.511], [5.764, 2.894, 19.547], [3.679, 6.012, 19.461], [1.622, 0.681, 19.76], [3.689, 10.066, 19.69], [7.893, 3.812, 19.715], [5.808, 6.958, 19.626]]}, "structure_relaxed_in_r2scan": {"lattice_angstrom": [[8.311, 0.0, 0.0], [0.0, 12.467, 0.0], [-1.199, 2.978, 35.837]], "species": ["Ni", "Ni", "Ni", "Ni", "Ni", "Ni", "Ni", "Ni", "Ni", "Ni", "Ni", "Si", "Ni", "Si", "Si", "Si", "Ni", "Si", "Si", "Si", "Ni", "Si", "Ni", "Ni", "Ni", "Ni", "Ni", "Ni", "Ni", "Ni", "Ni", "Ni", "As", "As", "As", "As", "As", "As", "In", "In", "In", "In", "In", "In", "As", "As", "As", "As", "As", "As", "Al", "Al", "Al", "Al", "Al", "Al", "As", "As", "As", "As", "As", "As", "In", "In", "In", "In", "In", "In", "As", "As", "As", "As", "As", "As", "Al", "Al", "Al", "Al", "Al", "Al", "As", "As", "As", "As", "As", "As", "In", "In", "In", "In", "In", "In", "As", "As", "As", "As", "As", "As", "Al", "Al", "Al", "Al", "Al", "Al", "As", "As", "As", "As", "As", "As", "In", "In", "In", "In", "In", "In", "As", "As", "As", "As", "In", "As", "Al", "Al", "Al", "Ni", "Ni", "Ni", "Ni", "Ni", "Ni", "Ni", "Ni", "Ni", "Ni", "Ni", "Ni", "Si", "Si", "Si", "Si", "Si", "Si", "Si", "Ni", "Ni", "Si", "Ni", "Ni", "Ni", "Ni", "Ni", "Ni", "Ni", "Ni", "Ni", "Ni", "Ni", "Ni", "Ni", "Ni", "Si", "Si", "Si", "Si", "Si", "Si", "Si", "Si", "Ni", "Ni", "Ni", "Ni", "Ni", "Ni", "Ni", "Ni", "Ni", "Ni", "Ni", "Ni", "Ni", "Ni", "Ni", "Ni", "Si", "Si", "Si", "Si", "Si", "Si", "Si", "Si", "Ni", "Ni", "Ni", "Ni", "Ni", "Ni", "Ni", "Ni", "Ni", "Ni", "Ni", "Ni", "Ni", "Ni", "Ni", "Ni", "Si", "Si", "Si", "Si", "Si", "Si", "Si", "Si", "Ni", "Ni", "Ni", "Ni"], "cartesian_positions_angstrom": [[7.125, 8.159, -15.572], [5.004, 11.41, -15.529], [3.064, 1.949, -15.439], [0.87, 5.206, -15.451], [6.214, 1.749, -15.078], [4.242, 4.842, -15.035], [0.169, 11.122, -15.062], [2.14, 7.777, -14.859], [0.252, 2.751, -14.526], [4.421, 9.016, -14.431], [6.633, 5.911, -14.552], [2.276, 3.816, -14.226], [2.412, 12.155, -14.33], [6.46, 10.004, -14.253], [4.465, 0.716, -13.892], [6.515, 3.782, -13.962], [0.138, 9.047, -13.759], [4.369, 6.856, -13.883], [2.326, 9.936, -13.832], [0.349, 0.656, -13.767], [6.559, 12.171, -13.753], [0.288, 6.818, -13.75], [4.456, 2.893, -13.556], [2.452, 5.89, -13.116], [4.399, 11.041, -13.084], [2.188, 1.841, -12.965], [0.252, 4.667, -13.085], [6.256, 7.815, -13.012], [6.908, 1.935, -12.642], [5.127, 5.124, -12.623], [0.831, 11.143, -12.518], [1.931, 8.391, -12.143], [4.314, 8.951, -11.941], [3.167, 4.035, -11.849], [2.822, 12.264, -11.821], [-0.389, 8.674, -11.552], [7.231, 12.236, -11.578], [7.012, 4.09, -11.497], [1.953, 6.474, -10.459], [6.064, 6.515, -10.513], [2.05, 2.027, -10.323], [6.119, 10.355, -10.063], [6.299, 1.897, -10.079], [1.875, 10.169, -10.181], [8.202, 6.243, -8.762], [4.064, 6.294, -8.749], [4.131, 2.065, -8.646], [0.099, 2.057, -8.543], [3.996, 10.389, -8.539], [8.243, 10.38, -8.422], [0.051, 0.0, -7.17], [8.319, 4.22, -7.304], [8.279, 8.234, -7.244], [4.152, 0.016, -7.239], [4.175, 4.214, -7.341], [4.112, 8.276, -7.254], [6.237, 0.008, -5.897], [6.237, 4.161, -5.936], [6.196, 8.295, -5.898], [2.116, 0.008, -5.854], [2.099, 4.174, -5.942], [2.046, 8.292, -5.889], [6.233, 10.389, -4.298], [6.233, 2.078, -4.298], [6.233, 6.233, -4.298], [2.078, 10.389, -4.298], [2.078, 2.078, -4.298], [2.078, 6.233, -4.298], [0.0, 10.389, -2.695], [0.0, 2.078, -2.695], [0.0, 6.233, -2.695], [4.156, 10.389, -2.695], [4.156, 2.078, -2.695], [4.156, 6.233, -2.695], [0.0, 0.0, -1.348], [8.311, 4.156, -1.348], [8.311, 8.311, -1.348], [4.156, 0.0, -1.348], [4.156, 4.156, -1.348], [4.156, 8.311, -1.348], [6.233, 0.0, 0.0], [6.233, 4.156, 0.0], [6.233, 8.311, 0.0], [2.078, 0.0, 0.0], [2.078, 4.156, 0.0], [2.078, 8.311, 0.0], [6.233, 10.389, 1.603], [6.233, 2.078, 1.603], [6.233, 6.233, 1.603], [2.078, 10.389, 1.603], [2.078, 2.078, 1.603], [2.078, 6.233, 1.603], [0.0, 10.389, 3.206], [0.0, 2.078, 3.206], [0.0, 6.233, 3.206], [4.156, 10.389, 3.206], [4.156, 2.078, 3.206], [4.156, 6.233, 3.206], [0.0, 0.0, 4.554], [8.311, 4.156, 4.554], [8.311, 8.311, 4.554], [4.156, 0.0, 4.554], [4.156, 4.156, 4.554], [4.156, 8.311, 4.554], [6.215, -0.004, 5.964], [6.229, 4.429, 5.822], [6.221, 8.501, 5.942], [2.084, -0.048, 5.886], [2.086, 3.969, 5.962], [2.097, 8.052, 5.882], [6.301, 2.282, 7.247], [5.709, 6.491, 7.563], [2.376, 10.163, 7.329], [2.413, 1.928, 7.738], [2.016, 5.992, 7.633], [6.21, 10.486, 7.835], [0.361, 9.823, 8.995], [7.983, 6.193, 9.018], [4.622, 3.362, 9.083], [0.038, 1.797, 8.972], [3.57, 11.902, 9.179], [4.456, 8.64, 9.324], [3.86, 5.864, 9.664], [7.348, 3.914, 9.824], [7.635, 12.022, 9.869], [1.591, 5.249, 10.342], [8.133, 8.072, 10.483], [5.602, 10.991, 10.454], [3.557, 1.791, 10.421], [2.972, 7.841, 10.936], [5.3, 4.516, 11.013], [1.07, 10.825, 11.004], [7.199, 1.666, 11.146], [1.03, 2.796, 11.073], [5.297, 8.829, 11.47], [7.502, 5.72, 11.453], [3.22, 12.07, 11.664], [3.049, 3.689, 11.587], [5.309, 0.472, 11.591], [7.332, 9.811, 11.744], [1.152, 6.786, 11.888], [5.365, 6.673, 11.8], [1.111, 0.55, 11.735], [3.207, 9.883, 11.945], [3.298, 5.796, 12.265], [7.397, 11.966, 12.318], [7.323, 3.589, 12.362], [1.177, 8.917, 12.477], [5.135, 2.57, 12.343], [7.166, 7.756, 12.892], [1.076, 4.6, 12.896], [2.77, 1.684, 12.852], [5.146, 10.902, 12.906], [3.885, 8.065, 13.372], [8.281, 1.759, 13.395], [5.89, 5.049, 13.384], [1.68, 11.259, 13.409], [3.664, 3.856, 13.889], [5.843, 0.712, 13.912], [1.668, 6.942, 14.058], [7.838, 10.062, 13.999], [1.671, 2.893, 14.395], [3.684, 12.301, 14.067], [7.884, 5.983, 14.173], [5.771, 9.106, 14.209], [7.922, 12.23, 14.561], [1.669, 9.136, 14.639], [5.801, 2.883, 14.508], [3.756, 5.993, 14.533], [1.647, 0.732, 14.958], [3.683, 10.124, 14.777], [7.838, 3.833, 14.791], [5.76, 6.984, 14.898], [3.928, 1.82, 15.301], [5.953, 11.183, 15.358], [1.783, 4.938, 15.394], [8.041, 8.026, 15.358], [7.303, 1.601, 15.833], [1.068, 10.962, 15.894], [5.23, 4.686, 15.834], [3.184, 7.836, 15.854], [1.219, 2.69, 16.579], [3.346, 12.049, 16.39], [7.475, 5.785, 16.453], [5.38, 8.937, 16.492], [3.299, 3.637, 16.592], [5.38, 0.549, 16.647], [1.214, 6.769, 16.671], [7.442, 9.892, 16.6], [1.21, 0.514, 17.151], [3.284, 9.906, 17.02], [7.454, 3.64, 17.09], [5.378, 6.769, 17.122], [7.445, 12.047, 17.267], [1.246, 8.922, 17.233], [5.39, 2.684, 17.267], [3.306, 5.81, 17.204], [3.154, 1.565, 17.844], [5.179, 10.982, 17.844], [1.095, 4.72, 17.895], [7.357, 7.826, 17.835], [8.042, 1.793, 18.366], [1.839, 11.161, 18.359], [5.97, 4.901, 18.338], [3.836, 8.069, 18.332], [3.66, 3.864, 18.808], [5.772, 0.744, 18.918], [1.579, 6.976, 18.946], [7.868, 10.103, 18.825], [1.67, 2.862, 19.228], [3.751, 12.254, 19.201], [7.885, 5.988, 19.129], [5.823, 9.121, 19.069], [7.863, 12.197, 19.591], [1.618, 9.134, 19.489], [5.774, 2.904, 19.552], [3.685, 6.02, 19.455], [1.618, 0.687, 19.786], [3.693, 10.075, 19.744], [7.906, 3.824, 19.747], [5.802, 6.951, 19.645]]}}, {"contact_face": "(001)", "contact_strains_percent": [0.6, -5.9], "area_angstrom2": 103.6, "formula": "Al24As50In24Ni108Si48", "electron_barrier_eV": 0.52, "hole_barrier_eV": 0.84, "interface_energy_J_per_m2": 1.61, "rough_electron_barriers_at_the_semiconductors_upper_and_lower_faces_from_the_field_in_its_middle_eV": [0.22, 0.82], "depth_of_the_deepest_atom_whose_bonding_differs_from_the_bulks_angstrom": 4.3, "k_mesh": [4, 2, 1], "largest_force_eV_per_angstrom": 0.07, "relaxation_settled": true, "thickest_mixed_layer_angstrom": 0.0, "contact_atoms": 156, "contact_atoms_over_3.6_angstrom_from_the_semiconductors": 108, "structure_from_the_learned_potential": {"lattice_angstrom": [[4.156, 4.156, 0.0], [-12.467, 12.467, 0.0], [-3.737, 2.82, 38.999]], "species": ["Si", "Si", "Si", "Si", "Si", "Si", "Ni", "Ni", "Ni", "Ni", "Ni", "Ni", "Ni", "Ni", "Ni", "Ni", "Ni", "Ni", "Si", "Si", "Si", "Si", "Si", "Si", "Ni", "Ni", "Ni", "Ni", "Ni", "Ni", "Ni", "Ni", "Ni", "Ni", "Ni", "Ni", "As", "As", "As", "As", "As", "As", "In", "As", "As", "In", "In", "In", "In", "As", "As", "As", "As", "As", "As", "In", "Al", "Al", "Al", "Al", "Al", "Al", "As", "As", "As", "As", "As", "As", "In", "In", "In", "In", "In", "In", "As", "As", "As", "As", "As", "As", "Al", "Al", "Al", "Al", "Al", "Al", "As", "As", "As", "As", "As", "As", "In", "In", "In", "In", "In", "In", "As", "As", "As", "As", "As", "As", "Al", "Al", "Al", "Al", "Al", "Al", "As", "As", "As", "As", "As", "As", "In", "In", "In", "In", "In", "In", "As", "As", "As", "As", "As", "As", "Al", "Al", "Al", "Al", "Al", "Al", "Ni", "Ni", "Ni", "Ni", "Ni", "Ni", "Ni", "Ni", "Ni", "Ni", "Ni", "Ni", "Si", "Si", "Si", "Si", "Si", "Si", "Ni", "Ni", "Ni", "Ni", "Ni", "Ni", "Ni", "Ni", "Ni", "Ni", "Ni", "Ni", "Si", "Si", "Si", "Si", "Si", "Si", "Ni", "Ni", "Ni", "Ni", "Ni", "Ni", "Ni", "Ni", "Ni", "Ni", "Ni", "Ni", "Si", "Si", "Si", "Si", "Si", "Si", "Ni", "Ni", "Ni", "Ni", "Ni", "Ni", "Ni", "Ni", "Ni", "Ni", "Ni", "Ni", "Si", "Si", "Si", "Si", "Si", "Si", "Ni", "Ni", "Ni", "Ni", "Ni", "Ni", "Ni", "Ni", "Ni", "Ni", "Ni", "Ni", "Si", "Si", "Si", "Si", "Si", "Si", "Ni", "Ni", "Ni", "Ni", "Ni", "Ni", "Ni", "Ni", "Ni", "Ni", "Ni", "Ni", "Si", "Si", "Si", "Si", "Si", "Si", "Ni", "Ni", "Ni", "Ni", "Ni", "Ni", "Ni", "Ni", "Ni", "Ni", "Ni", "Ni"], "cartesian_positions_angstrom": [[-1.713, 4.972, -15.62], [1.837, 4.172, -15.611], [-7.827, 11.159, -15.716], [-11.276, 11.854, -15.592], [-4.489, 10.41, -15.681], [-5.196, 5.523, -15.65], [-8.302, 8.537, -15.5], [-2.032, 2.308, -15.288], [-11.02, 14.165, -15.261], [-7.494, 13.465, -15.306], [-4.89, 7.806, -15.409], [-1.478, 7.278, -15.302], [0.19, 5.093, -14.396], [3.684, 4.492, -14.353], [-6.023, 11.551, -14.463], [-9.365, 12.091, -14.355], [-2.678, 10.665, -14.409], [-3.384, 6.006, -14.369], [-6.478, 8.944, -14.322], [0.432, 7.388, -14.08], [-9.114, 14.447, -13.992], [-0.193, 2.611, -13.907], [-5.558, 13.845, -14.038], [-3.158, 8.33, -14.029], [-1.815, 4.146, -13.416], [1.77, 3.464, -13.196], [-4.778, 9.841, -13.157], [-7.181, 15.337, -13.249], [-7.734, 10.511, -13.062], [-1.131, 8.978, -13.28], [-4.08, 12.232, -13.009], [2.034, 5.915, -12.811], [-10.998, 13.555, -12.829], [-7.491, 12.987, -12.834], [-1.305, 6.502, -12.859], [-4.997, 7.39, -12.814], [0.12, 4.81, -11.989], [3.615, 4.357, -11.937], [-9.43, 12.086, -11.912], [-3.35, 5.475, -12.074], [-5.934, 11.715, -11.787], [-6.507, 8.9, -11.692], [-2.852, 10.255, -11.434], [-1.322, 7.949, -11.072], [-3.914, 7.526, -10.683], [-6.653, 14.289, -10.623], [-2.039, 2.591, -10.383], [-10.488, 14.641, -10.54], [-6.27, 10.389, -9.404], [0.152, 6.184, -8.551], [0.026, 2.113, -8.714], [-8.452, 14.521, -8.731], [-3.814, 10.413, -8.649], [-8.687, 10.335, -8.614], [-4.577, 6.299, -8.53], [-2.175, 5.301, -9.36], [-4.174, 12.468, -7.228], [-8.422, 12.453, -7.301], [0.0, 8.248, -7.225], [-4.111, 8.357, -7.229], [0.021, 0.008, -7.384], [0.137, 4.098, -7.228], [-6.299, 12.441, -5.941], [-10.445, 12.472, -5.917], [-2.059, 8.309, -5.875], [-6.225, 8.344, -5.897], [2.178, 4.146, -5.899], [-2.022, 4.164, -5.93], [-6.233, 10.389, -4.298], [-6.233, 14.545, -4.298], [-2.078, 6.233, -4.298], [-6.233, 6.233, -4.298], [2.078, 2.078, -4.298], [2.078, 6.233, -4.298], [-4.156, 10.389, -2.695], [-8.311, 10.389, -2.695], [0.0, 6.233, -2.695], [-4.156, 6.233, -2.695], [-8.311, 14.545, -2.695], [0.0, 2.078, -2.695], [-4.156, 12.467, -1.348], [-8.311, 12.467, -1.348], [0.0, 8.311, -1.348], [-4.156, 8.311, -1.348], [0.0, 0.0, -1.348], [0.0, 4.156, -1.348], [-6.233, 12.467, 0.0], [-10.389, 12.467, 0.0], [-2.078, 8.311, 0.0], [-6.233, 8.311, 0.0], [2.078, 4.156, 0.0], [-2.078, 4.156, 0.0], [-6.233, 10.389, 1.603], [-6.233, 14.545, 1.603], [-2.078, 6.233, 1.603], [-6.233, 6.233, 1.603], [2.078, 2.078, 1.603], [2.078, 6.233, 1.603], [-4.156, 10.389, 3.206], [-8.311, 10.389, 3.206], [0.0, 6.233, 3.206], [-4.156, 6.233, 3.206], [-8.311, 14.545, 3.206], [0.0, 2.078, 3.206], [-4.156, 12.467, 4.554], [-8.311, 12.467, 4.554], [0.0, 8.311, 4.554], [-4.156, 8.311, 4.554], [0.0, 0.0, 4.554], [0.0, 4.156, 4.554], [-6.259, 12.43, 5.94], [-10.388, 12.444, 5.954], [-2.078, 8.317, 5.905], [-6.258, 8.349, 5.874], [2.098, 4.123, 5.926], [-2.053, 4.098, 5.929], [-2.186, 10.441, 7.437], [-1.975, 6.209, 7.464], [-6.317, 10.331, 7.551], [-6.333, 14.504, 7.549], [-10.421, 14.536, 7.566], [-1.983, 2.011, 7.573], [-4.206, 6.455, 8.956], [0.098, 6.466, 9.168], [-4.214, 10.424, 9.252], [-8.49, 9.615, 9.294], [0.114, 2.176, 9.377], [-8.345, 14.268, 9.35], [-3.32, 8.339, 10.231], [-10.18, 11.578, 10.322], [2.966, 4.016, 10.384], [-6.667, 11.158, 10.361], [-0.679, 4.43, 10.478], [-4.046, 4.567, 10.447], [-4.505, 12.03, 10.92], [-8.29, 12.752, 11.145], [1.3, 5.677, 11.275], [0.773, 0.875, 11.251], [-2.148, 6.311, 11.391], [-5.277, 7.024, 11.337], [-4.986, 9.615, 11.53], [-7.899, 15.083, 11.645], [-8.532, 10.25, 11.611], [1.046, 3.245, 11.712], [-1.718, 8.717, 11.936], [-2.443, 3.886, 12.005], [-6.856, 8.64, 12.267], [-6.315, 13.473, 12.259], [-0.886, 2.315, 12.441], [-0.237, 7.103, 12.534], [-9.836, 14.201, 12.432], [-3.666, 7.962, 12.664], [-3.142, 10.556, 12.786], [-6.575, 11.214, 12.728], [-10.109, 11.896, 12.75], [2.995, 4.218, 12.806], [-3.954, 5.604, 12.953], [-0.487, 4.87, 12.924], [-4.638, 12.516, 13.536], [-8.155, 13.169, 13.635], [1.449, 6.184, 13.792], [0.773, 1.38, 13.723], [-5.478, 7.567, 13.85], [-2.036, 6.916, 13.883], [-4.997, 10.205, 14.008], [-8.453, 10.867, 13.954], [-7.803, 15.695, 13.996], [1.168, 3.896, 14.091], [-1.641, 9.477, 14.195], [-2.315, 4.663, 14.24], [-9.729, 14.85, 14.797], [-6.225, 14.171, 14.74], [-0.771, 3.072, 14.868], [-3.575, 8.632, 14.958], [-0.078, 7.916, 14.928], [-6.932, 9.334, 14.801], [-10.08, 12.452, 15.239], [-6.586, 11.77, 15.212], [3.05, 4.81, 15.31], [-3.881, 6.193, 15.462], [-0.411, 5.5, 15.411], [-3.183, 11.064, 15.36], [-8.137, 13.3, 16.01], [-4.687, 12.648, 15.997], [0.834, 1.508, 16.078], [-1.941, 7.039, 16.221], [1.528, 6.352, 16.152], [-5.422, 7.755, 16.193], [-8.532, 10.772, 16.334], [-5.113, 10.068, 16.414], [-7.856, 15.591, 16.357], [-2.334, 4.483, 16.54], [1.132, 3.794, 16.441], [-1.659, 9.337, 16.52], [-9.766, 14.335, 17.304], [-6.296, 13.651, 17.281], [-0.771, 2.552, 17.388], [-3.565, 8.075, 17.455], [-0.082, 7.387, 17.451], [-7.043, 8.809, 17.356], [-10.154, 11.808, 17.577], [-6.706, 11.118, 17.613], [2.998, 4.173, 17.646], [-3.953, 5.54, 17.779], [-0.46, 4.85, 17.743], [-3.277, 10.394, 17.709], [-8.229, 12.643, 18.387], [-4.802, 11.947, 18.449], [0.775, 0.859, 18.433], [-2.012, 6.38, 18.558], [1.469, 5.703, 18.52], [-5.519, 7.085, 18.528], [-8.59, 10.214, 18.85], [-5.156, 9.513, 18.931], [-7.884, 15.053, 18.848], [-2.359, 3.97, 19.029], [1.108, 3.279, 18.944], [-1.682, 8.811, 19.02], [-9.801, 14.21, 19.674], [-6.352, 13.512, 19.674], [-0.806, 2.446, 19.762], [-3.626, 7.987, 19.81], [-0.126, 7.291, 19.814], [-7.084, 8.668, 19.742], [-10.108, 11.905, 19.93], [-6.678, 11.208, 19.995], [3.044, 4.29, 20.01], [-3.902, 5.68, 20.128], [-0.414, 4.987, 20.102], [-3.24, 10.511, 20.088], [-8.214, 13.124, 20.915], [-4.783, 12.424, 20.979], [0.81, 1.381, 20.934], [-1.984, 6.951, 21.044], [1.514, 6.26, 21.031], [-5.483, 7.603, 21.032], [-8.545, 10.801, 21.207], [-5.104, 10.131, 21.318], [-7.801, 15.672, 21.169], [-2.259, 4.651, 21.38], [1.214, 3.953, 21.314], [-1.607, 9.454, 21.362], [-9.73, 14.847, 22.008], [-6.307, 14.109, 22.04], [-0.702, 3.098, 22.15], [-3.557, 8.626, 22.17], [-0.026, 7.932, 22.171], [-7.031, 9.27, 22.117], [-10.103, 12.396, 22.423], [-6.726, 11.711, 22.504], [3.115, 4.823, 22.536], [-3.878, 6.209, 22.632], [-0.331, 5.499, 22.622], [-3.192, 11.006, 22.616]]}, "structure_relaxed_in_r2scan": {"lattice_angstrom": [[4.156, 4.156, 0.0], [-12.467, 12.467, 0.0], [-3.738, 2.818, 39.029]], "species": ["Si", "Si", "Si", "Si", "Si", "Si", "Ni", "Ni", "Ni", "Ni", "Ni", "Ni", "Ni", "Ni", "Ni", "Ni", "Ni", "Ni", "Si", "Si", "Si", "Si", "Si", "Si", "Ni", "Ni", "Ni", "Ni", "Ni", "Ni", "Ni", "Ni", "Ni", "Ni", "Ni", "Ni", "As", "As", "As", "As", "As", "As", "In", "As", "As", "In", "In", "In", "In", "As", "As", "As", "As", "As", "As", "In", "Al", "Al", "Al", "Al", "Al", "Al", "As", "As", "As", "As", "As", "As", "In", "In", "In", "In", "In", "In", "As", "As", "As", "As", "As", "As", "Al", "Al", "Al", "Al", "Al", "Al", "As", "As", "As", "As", "As", "As", "In", "In", "In", "In", "In", "In", "As", "As", "As", "As", "As", "As", "Al", "Al", "Al", "Al", "Al", "Al", "As", "As", "As", "As", "As", "As", "In", "In", "In", "In", "In", "In", "As", "As", "As", "As", "As", "As", "Al", "Al", "Al", "Al", "Al", "Al", "Ni", "Ni", "Ni", "Ni", "Ni", "Ni", "Ni", "Ni", "Ni", "Ni", "Ni", "Ni", "Si", "Si", "Si", "Si", "Si", "Si", "Ni", "Ni", "Ni", "Ni", "Ni", "Ni", "Ni", "Ni", "Ni", "Ni", "Ni", "Ni", "Si", "Si", "Si", "Si", "Si", "Si", "Ni", "Ni", "Ni", "Ni", "Ni", "Ni", "Ni", "Ni", "Ni", "Ni", "Ni", "Ni", "Si", "Si", "Si", "Si", "Si", "Si", "Ni", "Ni", "Ni", "Ni", "Ni", "Ni", "Ni", "Ni", "Ni", "Ni", "Ni", "Ni", "Si", "Si", "Si", "Si", "Si", "Si", "Ni", "Ni", "Ni", "Ni", "Ni", "Ni", "Ni", "Ni", "Ni", "Ni", "Ni", "Ni", "Si", "Si", "Si", "Si", "Si", "Si", "Ni", "Ni", "Ni", "Ni", "Ni", "Ni", "Ni", "Ni", "Ni", "Ni", "Ni", "Ni", "Si", "Si", "Si", "Si", "Si", "Si", "Ni", "Ni", "Ni", "Ni", "Ni", "Ni", "Ni", "Ni", "Ni", "Ni", "Ni", "Ni"], "cartesian_positions_angstrom": [[-1.678, 5.035, -15.676], [1.844, 4.222, -15.668], [-7.81, 11.244, -15.778], [-11.262, 11.916, -15.628], [-4.475, 10.458, -15.743], [-5.189, 5.576, -15.713], [-8.297, 8.545, -15.492], [-2.021, 2.318, -15.303], [-11.025, 14.197, -15.262], [-7.485, 13.499, -15.28], [-4.893, 7.83, -15.447], [-1.474, 7.311, -15.332], [0.197, 5.087, -14.426], [3.666, 4.472, -14.373], [-6.026, 11.507, -14.483], [-9.352, 12.055, -14.367], [-2.687, 10.669, -14.46], [-3.384, 6.0, -14.424], [-6.468, 8.938, -14.302], [0.431, 7.367, -14.078], [-9.131, 14.431, -13.972], [-0.206, 2.6, -13.894], [-5.538, 13.833, -14.014], [-3.176, 8.326, -14.063], [-1.83, 4.176, -13.484], [1.742, 3.481, -13.198], [-4.762, 9.86, -13.143], [-7.192, 15.33, -13.3], [-7.698, 10.516, -12.996], [-1.144, 8.986, -13.357], [-4.047, 12.236, -12.994], [2.024, 5.948, -12.82], [-10.997, 13.557, -12.835], [-7.459, 12.994, -12.82], [-1.343, 6.523, -12.908], [-5.016, 7.386, -12.849], [0.094, 4.82, -12.0], [3.593, 4.368, -11.933], [-9.421, 12.05, -11.939], [-3.386, 5.491, -12.113], [-5.904, 11.709, -11.754], [-6.485, 8.917, -11.663], [-2.865, 10.253, -11.401], [-1.314, 7.954, -11.116], [-3.968, 7.542, -10.652], [-6.664, 14.308, -10.623], [-2.057, 2.587, -10.362], [-10.501, 14.689, -10.571], [-6.264, 10.394, -9.393], [0.148, 6.176, -8.522], [0.028, 2.097, -8.702], [-8.478, 14.501, -8.727], [-3.813, 10.421, -8.627], [-8.692, 10.33, -8.605], [-4.552, 6.247, -8.464], [-2.157, 5.283, -9.381], [-4.165, 12.473, -7.218], [-8.418, 12.442, -7.296], [-0.015, 8.227, -7.198], [-4.104, 8.337, -7.231], [0.019, -0.011, -7.381], [0.123, 4.085, -7.218], [-6.297, 12.445, -5.926], [-10.442, 12.468, -5.905], [-2.067, 8.303, -5.851], [-6.217, 8.341, -5.888], [2.176, 4.142, -5.888], [-2.03, 4.153, -5.908], [-6.233, 10.389, -4.298], [-6.233, 14.545, -4.298], [-2.078, 6.233, -4.298], [-6.233, 6.233, -4.298], [2.078, 2.078, -4.298], [2.078, 6.233, -4.298], [-4.156, 10.389, -2.695], [-8.311, 10.389, -2.695], [0.0, 6.233, -2.695], [-4.156, 6.233, -2.695], [-8.311, 14.545, -2.695], [0.0, 2.078, -2.695], [-4.156, 12.467, -1.348], [-8.311, 12.467, -1.348], [0.0, 8.311, -1.348], [-4.156, 8.311, -1.348], [0.0, 0.0, -1.348], [0.0, 4.156, -1.348], [-6.233, 12.467, 0.0], [-10.389, 12.467, 0.0], [-2.078, 8.311, 0.0], [-6.233, 8.311, 0.0], [2.078, 4.156, 0.0], [-2.078, 4.156, 0.0], [-6.233, 10.389, 1.603], [-6.233, 14.545, 1.603], [-2.078, 6.233, 1.603], [-6.233, 6.233, 1.603], [2.078, 2.078, 1.603], [2.078, 6.233, 1.603], [-4.156, 10.389, 3.206], [-8.311, 10.389, 3.206], [0.0, 6.233, 3.206], [-4.156, 6.233, 3.206], [-8.311, 14.545, 3.206], [0.0, 2.078, 3.206], [-4.156, 12.467, 4.554], [-8.311, 12.467, 4.554], [0.0, 8.311, 4.554], [-4.156, 8.311, 4.554], [0.0, 0.0, 4.554], [0.0, 4.156, 4.554], [-6.263, 12.445, 5.939], [-10.391, 12.449, 5.948], [-2.085, 8.328, 5.901], [-6.254, 8.342, 5.862], [2.091, 4.113, 5.9], [-2.059, 4.099, 5.912], [-2.181, 10.448, 7.463], [-2.001, 6.211, 7.459], [-6.326, 10.333, 7.544], [-6.354, 14.518, 7.562], [-10.468, 14.538, 7.565], [-2.036, 1.999, 7.542], [-4.192, 6.467, 8.974], [0.049, 6.461, 9.157], [-4.231, 10.444, 9.241], [-8.498, 9.608, 9.271], [0.022, 2.155, 9.315], [-8.394, 14.286, 9.325], [-3.301, 8.387, 10.22], [-10.174, 11.602, 10.312], [2.971, 4.028, 10.39], [-6.688, 11.184, 10.347], [-0.622, 4.381, 10.469], [-4.067, 4.526, 10.418], [-4.538, 12.037, 10.94], [-8.289, 12.776, 11.124], [1.324, 5.686, 11.295], [0.804, 0.914, 11.221], [-2.113, 6.336, 11.413], [-5.241, 7.027, 11.332], [-5.014, 9.633, 11.54], [-7.888, 15.107, 11.649], [-8.533, 10.254, 11.602], [1.082, 3.273, 11.822], [-1.697, 8.744, 11.94], [-2.416, 3.914, 11.979], [-6.853, 8.611, 12.248], [-6.322, 13.493, 12.277], [-0.874, 2.324, 12.4], [-0.208, 7.127, 12.532], [-9.817, 14.201, 12.432], [-3.656, 7.968, 12.639], [-3.129, 10.538, 12.793], [-6.588, 11.233, 12.723], [-10.096, 11.895, 12.751], [3.029, 4.248, 12.824], [-3.927, 5.608, 12.945], [-0.476, 4.9, 12.924], [-4.633, 12.543, 13.521], [-8.152, 13.175, 13.629], [1.476, 6.212, 13.785], [0.79, 1.42, 13.71], [-5.462, 7.578, 13.834], [-2.024, 6.935, 13.87], [-4.983, 10.266, 14.012], [-8.442, 10.893, 13.967], [-7.781, 15.748, 14.014], [1.19, 3.962, 14.134], [-1.606, 9.512, 14.203], [-2.294, 4.697, 14.242], [-9.708, 14.881, 14.774], [-6.221, 14.195, 14.71], [-0.751, 3.101, 14.842], [-3.558, 8.661, 14.908], [-0.06, 7.936, 14.889], [-6.906, 9.348, 14.747], [-10.068, 12.464, 15.274], [-6.579, 11.786, 15.248], [3.07, 4.824, 15.357], [-3.866, 6.21, 15.495], [-0.395, 5.516, 15.45], [-3.167, 11.079, 15.392], [-8.128, 13.349, 15.979], [-4.669, 12.7, 15.935], [0.856, 1.565, 16.034], [-1.927, 7.098, 16.178], [1.55, 6.406, 16.11], [-5.401, 7.813, 16.145], [-8.524, 10.787, 16.345], [-5.105, 10.09, 16.425], [-7.846, 15.607, 16.388], [-2.319, 4.502, 16.555], [1.14, 3.82, 16.48], [-1.643, 9.36, 16.533], [-9.765, 14.296, 17.289], [-6.294, 13.599, 17.264], [-0.764, 2.51, 17.367], [-3.566, 8.054, 17.424], [-0.077, 7.349, 17.417], [-7.052, 8.765, 17.327], [-10.164, 11.707, 17.628], [-6.724, 11.023, 17.662], [2.987, 4.083, 17.7], [-3.96, 5.45, 17.821], [-0.475, 4.762, 17.796], [-3.285, 10.316, 17.75], [-8.235, 12.596, 18.343], [-4.806, 11.895, 18.398], [0.771, 0.807, 18.38], [-2.016, 6.34, 18.489], [1.461, 5.658, 18.463], [-5.509, 7.036, 18.468], [-8.6, 10.164, 18.896], [-5.152, 9.464, 18.984], [-7.898, 15.005, 18.921], [-2.362, 3.935, 19.076], [1.103, 3.232, 19.009], [-1.682, 8.772, 19.067], [-9.823, 14.121, 19.636], [-6.366, 13.424, 19.637], [-0.826, 2.366, 19.716], [-3.629, 7.903, 19.761], [-0.133, 7.202, 19.759], [-7.092, 8.584, 19.688], [-10.117, 11.863, 19.96], [-6.673, 11.157, 20.015], [3.028, 4.261, 20.042], [-3.898, 5.644, 20.154], [-0.414, 4.946, 20.134], [-3.226, 10.48, 20.11], [-8.211, 13.149, 20.902], [-4.772, 12.445, 20.954], [0.811, 1.402, 20.918], [-1.967, 6.965, 21.006], [1.52, 6.276, 21.014], [-5.472, 7.631, 21.002], [-8.532, 10.858, 21.238], [-5.074, 10.188, 21.358], [-7.795, 15.748, 21.234], [-2.244, 4.713, 21.442], [1.228, 4.028, 21.405], [-1.586, 9.517, 21.411], [-9.725, 14.874, 21.962], [-6.301, 14.136, 21.99], [-0.698, 3.111, 22.105], [-3.534, 8.64, 22.111], [-0.016, 7.943, 22.125], [-7.015, 9.296, 22.061], [-10.103, 12.43, 22.475], [-6.716, 11.741, 22.52], [3.137, 4.846, 22.6], [-3.87, 6.235, 22.654], [-0.321, 5.524, 22.667], [-3.17, 11.04, 22.669]]}}], "notes_on_the_results": {"notes": ["the search could add or remove atoms at the chemical potentials given, as if from a reservoir, and the interface energy includes what that gained; had the two crystals been their only source, with pure elements left over or the alloy's proportions shifted, the same cells would give 1.74 J/m², or less if those elements reacted in turn", "along (001) this ordered alloy is a stack of pure planes, and the search tried only three of each face's four endings, so which parent compound's layer meets the contact, and a surplus of up to a plane, may come from that limit or from only a slight preference"]}, "run_times": ["structure search with the learned potential PET-MAD, 3 runs (221 to 254 atoms): 882 to 1,739 s each on 16 vCPUs (AMD EPYC, Intel Xeon).", "r²SCAN relaxation in our DFT code, 3 runs (221 to 254 atoms): 244 to 572 s each on 60 vCPUs (AMD EPYC, Intel Xeon).", "r²SCAN single point in our DFT code (232 atoms): 685 s on 60 vCPUs (AMD EPYC).", "r²SCAN single point in our DFT code, 2 runs (221 to 254 atoms): 282 to 438 s each on 60 vCPUs (AMD EPYC, Intel Xeon)."]}